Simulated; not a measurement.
{"formula": "MnRhSb", "space_group": "F-43m", "property": "magnetocrystalline anisotropy and orbital moments", "method": {"name": "r²SCAN with spin–orbit coupling, by second variation with a local stand-in for r²SCAN's exchange–correlation kernel in the spins' response", "program": "dft", "known_error": "We haven't tested its orbital moments against measurements."}, "notes": ["These values belong to the calculated collinear order, which may well not be the real one, and another order would have others.", "Orbital moments are means over a site's atoms, within atomic spheres, in second variation, and positive where parallel to the atom's spin.", "The finest k-mesh has 729 points, with 44 empty bands and a smearing of 0.1 eV.", "The remaining notes are on the crystal's structure and ground state.", "A real form can lie above another if it is made at high pressure or temperature. DFT can also misrank two forms, as r²SCAN puts rutile above anatase, and hcp Co above bcc.", "r²SCAN can give a metal moments that are too large, or that the real one lacks, and can choose the wrong order.", "r²SCAN's large moments on Mn made several metals' volumes over 5% too large in our tests."], "caution": "The crystal's structure or ground state is in some doubt; see the notes after the results.", "values": {"anisotropy_constant_MJ_per_m3": null, "spin_magnetisation_T": 0.76, "orbital_moments_μB": {"spins along a": {"Mn": 0.015, "Rh": 0.028}}}, "measured": ["Measured: saturation moment per atom 1.21 μB (C1_b half-Heusler)."], "structure": {"cell": {"a": 6.1}, "sites": [["Mn", "4a", 0, 0, 0], ["Rh", "4c", 0.25, 0.25, 0.25], ["Sb", "4b", 0.5, 0.5, 0.5]], "relaxed_in": "r²SCAN", "starting_structure": "a measured one from the Crystallography Open Database"}, "ground_state": {"method": "r²SCAN", "program": "dft", "energy_above_hull_meV_per_atom": 27, "magnetic_order": "ferromagnetic", "kind_of_order_is_decided_in_this_method": false}, "notes_on_the_results": {"notes": ["Spin–orbit coupling is added to the collinear state by second variation. In r²SCAN the spin moments within atomic spheres are Mn 3.95, Rh −0.09, Sb −0.10 μB.", "The crystal and its order are cubic, so to second order in the coupling no direction is favoured. The fourth-order constant that is left isn't calculated. In a metal it is usually some hundredths of a MJ/m³, but can be much more where an atom has a large orbital moment.", "The remaining notes are on the crystal's structure and ground state.", "The crystal lies 27 meV per atom above another structure of this formula, one built by analogy with a form of MnCoSb, in space group Fm-3m.", "The magnetic order is undecided, since the lowest states are too close to rank with confidence."]}, "run_times": {"this_property": ["r²SCAN single point with force-theorem magnetic anisotropy (3 atoms, 9×9×9 k-mesh, spin-polarised): 14 s on 4 vCPUs (AMD EPYC)."]}}